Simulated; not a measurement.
{"series": "Adatoms on Ta(110) with Sb in a quarter of its top layer", "what_changes": "the adatom", "about": "These values are gathered from the members' own records, and the series may have further members that aren't given here. A pair of members is compared in the methods that have both. The methods disagree on it if two put it in opposite orders, each by more than any stated margin, and it's otherwise too close to tell if one is within that margin. Signs are counted likewise. A percentage is null where the mean size is within the margin. Agreement between methods doesn't show that they're right.", "quantities": [{"quantity": "barrier for hopping, in the easiest direction, in eV", "methods_and_checks": ["Plane-wave PAW in the DFT code. Sites and paths were searched on a learned potential that was corrected to each member's first method, and were converged in every semilocal one, while any hybrid's values are single points. A barrier for hopping is the highest saddle on the lowest route that was found from the adatom's lowest site to a copy of it, less that site's energy. On flat faces, mostly of metals, r²SCAN+rVV10's barriers have a median error of 26% against 87 measurements, which misses our mark of 20%. No strained, capped, alloyed or partly covered metal was among them."], "members": [{"member": "Co", "note": "Its own record lists a doubt, and the adatom is only metastable on the surface. A rearranged structure has an adsorption energy of -5.36 eV in r²SCAN+rVV10. In r²SCAN+rVV10 and RPBE its slab has a lower, reconstructed top layer, from which any adsorption energy counts.", "r²SCAN+rVV10": 0.79, "PBEsol": 0.927, "RPBE": 0.817}, {"member": "Cu", "note": "Its own record lists a doubt, and the adatom is only metastable on the surface. A rearranged structure has an adsorption energy of -4.19 eV in r²SCAN+rVV10. In r²SCAN+rVV10 and RPBE its slab has a lower, reconstructed top layer, from which any adsorption energy counts.", "r²SCAN+rVV10": 0.614, "PBEsol": 0.665, "RPBE": 0.561}, {"member": "Ru", "note": "Its own record lists a doubt, and the adatom is only metastable on the surface. A rearranged structure has an adsorption energy of -7.04 eV in r²SCAN+rVV10. In r²SCAN+rVV10 and RPBE its slab has a lower, reconstructed top layer, from which any adsorption energy counts.", "r²SCAN+rVV10": 1.086, "PBEsol": 1.098, "RPBE": 1.012}], "agreement": {"margin": 0.02, "all methods": {"on_each_member's_sign": {"agree": 3, "disagree": 0}, "on_each_pair's_order": {"agree": 3, "disagree": 0}}, "PBEsol against r²SCAN+rVV10": {"on_each_member's_sign": {"agree": 3, "disagree": 0}, "on_each_pair's_order": {"agree": 3, "disagree": 0}, "mean_difference": 0.0667, "mean_absolute_difference_as_percent_of_the_mean_size": 8.0, "mean_absolute_difference_in_changes_between_members_as_percent_of_their_mean_size": 26.5}, "RPBE against r²SCAN+rVV10": {"on_each_member's_sign": {"agree": 3, "disagree": 0}, "on_each_pair's_order": {"agree": 3, "disagree": 0}, "mean_difference": -0.0333, "mean_absolute_difference_as_percent_of_the_mean_size": 6.2, "mean_absolute_difference_in_changes_between_members_as_percent_of_their_mean_size": 21.4}}}, {"quantity": "barrier for exchange with a surface atom, in eV", "methods_and_checks": ["Plane-wave PAW in the DFT code. Sites and paths were searched on a learned potential that was corrected to each member's first method, and were converged in every semilocal one, while any hybrid's values are single points. In an exchange the adatom takes a surface atom's place, and that atom becomes the adatom. On flat faces, mostly of metals, r²SCAN+rVV10's barriers have a median error of 26% against 87 measurements, which misses our mark of 20%. No strained, capped, alloyed or partly covered metal was among them."], "members": [{"member": "Co", "note": "Its own record lists a doubt, and the adatom is only metastable on the surface. A rearranged structure has an adsorption energy of -5.36 eV in r²SCAN+rVV10. In r²SCAN+rVV10 and RPBE its slab has a lower, reconstructed top layer, from which any adsorption energy counts.", "r²SCAN+rVV10": 0.375, "PBEsol": 0.247, "RPBE": 0.204}, {"member": "Cu", "note": "Its own record lists a doubt, and the adatom is only metastable on the surface. A rearranged structure has an adsorption energy of -4.19 eV in r²SCAN+rVV10. In r²SCAN+rVV10 and RPBE its slab has a lower, reconstructed top layer, from which any adsorption energy counts.", "r²SCAN+rVV10": 0.721, "PBEsol": 0.723}, {"member": "Ru", "note": "Its own record lists a doubt, and the adatom is only metastable on the surface. A rearranged structure has an adsorption energy of -7.04 eV in r²SCAN+rVV10. In r²SCAN+rVV10 and RPBE its slab has a lower, reconstructed top layer, from which any adsorption energy counts.", "r²SCAN+rVV10": 0.686, "PBEsol": 0.662, "RPBE": 0.583}], "agreement": {"margin": 0.02, "all methods": {"on_each_member's_sign": {"agree": 3, "disagree": 0}, "on_each_pair's_order": {"agree": 3, "disagree": 0}}, "PBEsol against r²SCAN+rVV10": {"on_each_member's_sign": {"agree": 3, "disagree": 0}, "on_each_pair's_order": {"agree": 3, "disagree": 0}, "mean_difference": -0.05, "mean_absolute_difference_as_percent_of_the_mean_size": 8.6, "mean_absolute_difference_in_changes_between_members_as_percent_of_their_mean_size": 37.6}, "RPBE against r²SCAN+rVV10": {"on_each_member's_sign": {"agree": 2, "disagree": 0}, "on_each_pair's_order": {"agree": 1, "disagree": 0}, "mean_difference": -0.137, "mean_absolute_difference_as_percent_of_the_mean_size": 25.8, "mean_absolute_difference_in_changes_between_members_as_percent_of_their_mean_size": 21.9}}}, {"quantity": "adsorption energy, in eV", "methods_and_checks": ["Plane-wave PAW in the DFT code. Sites and paths were searched on a learned potential that was corrected to each member's first method, and were converged in every semilocal one, while any hybrid's values are single points. An adsorption energy is from the clean slab and the free atom, and is negative where the atom binds. Against 26 measured adsorption energies of metal atoms, nearly all on metals, r²SCAN+rVV10's median error is 26% (0.53 eV; always guessing the measured median gives 15%), and it binds too strongly in 21. That misses our mark of 10%."], "members": [{"member": "Co", "note": "Its own record lists a doubt, and the adatom is only metastable on the surface. A rearranged structure has an adsorption energy of -5.36 eV in r²SCAN+rVV10. In r²SCAN+rVV10 and RPBE its slab has a lower, reconstructed top layer, from which any adsorption energy counts.", "r²SCAN+rVV10": -4.084, "PBEsol": -5.159, "RPBE": -3.898}, {"member": "Cu", "note": "Its own record lists a doubt, and the adatom is only metastable on the surface. A rearranged structure has an adsorption energy of -4.19 eV in r²SCAN+rVV10. In r²SCAN+rVV10 and RPBE its slab has a lower, reconstructed top layer, from which any adsorption energy counts.", "r²SCAN+rVV10": -3.627, "PBEsol": -3.652, "RPBE": -2.838}, {"member": "Mo", "note": "Its own record lists a doubt, and the adatom is only metastable on the surface. A rearranged structure has an adsorption energy of -6.51 eV in r²SCAN+rVV10. In r²SCAN+rVV10 and RPBE its slab has a lower, reconstructed top layer, from which any adsorption energy counts.", "r²SCAN+rVV10": -4.232, "PBEsol": -5.353, "RPBE": -4.186}, {"member": "Ru", "note": "Its own record lists a doubt, and the adatom is only metastable on the surface. A rearranged structure has an adsorption energy of -7.04 eV in r²SCAN+rVV10. In r²SCAN+rVV10 and RPBE its slab has a lower, reconstructed top layer, from which any adsorption energy counts.", "r²SCAN+rVV10": -6.19, "PBEsol": -7.161, "RPBE": -5.798}, {"member": "W", "note": "Its own record lists a doubt, and the adatom is only metastable on the surface. A rearranged structure has an adsorption energy of -8.52 eV in r²SCAN+rVV10. In r²SCAN+rVV10 and RPBE its slab has a lower, reconstructed top layer, from which any adsorption energy counts.", "r²SCAN+rVV10": -5.701, "PBEsol": -6.584, "RPBE": -5.384}], "agreement": {"margin": 0.02, "all methods": {"on_each_member's_sign": {"agree": 5, "disagree": 0}, "on_each_pair's_order": {"agree": 10, "disagree": 0}}, "PBEsol against r²SCAN+rVV10": {"on_each_member's_sign": {"agree": 5, "disagree": 0}, "on_each_pair's_order": {"agree": 10, "disagree": 0}, "mean_difference": -0.815, "mean_absolute_difference_as_percent_of_the_mean_size": 17.1, "mean_absolute_difference_in_changes_between_members_as_percent_of_their_mean_size": 35.4}, "RPBE against r²SCAN+rVV10": {"on_each_member's_sign": {"agree": 5, "disagree": 0}, "on_each_pair's_order": {"agree": 10, "disagree": 0}, "mean_difference": 0.346, "mean_absolute_difference_as_percent_of_the_mean_size": 7.3, "mean_absolute_difference_in_changes_between_members_as_percent_of_their_mean_size": 25.1}}}]}